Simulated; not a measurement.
{"formula": "RhSi3P3", "space_group": "P2_1", "property": "Seebeck coefficient against doping and temperature", "of": {"carriers": "electrons"}, "method": {"name": "Boltzmann equation at a constant relaxation time, on HSE06's bands with spin–orbit coupling, as our own script fitted them to its levels and r²SCAN's", "program": "The DFT code and BoltzTraP2 26.3.1", "known_error": "In our only tests with gaps over 1 eV in r²SCAN, on three oxides and TiCoSb, whose gaps reach 2.2 eV, it fell short of all 14 measured coefficients, typically by a third. Our checks add no k-points between the lines that a note describes, so a value can occasionally be off by several times what they show, above all where many bands cross near an edge, as in a supercell."}, "notes": ["Each mass is that of one parabolic band with as many electrons and the same conductivity or Seebeck coefficient.", "The values without an axis are for grains of all orientations side by side. In so low a symmetry the axes are the conductivity's principal ones, which are found anew at each doping and temperature.", "While one sign of carrier conducts, the coefficient depends on how the relaxation time changes with energy, and not on its length. The second set of values has scattering in proportion to the density of states, which in doped crystals missed measurements by more, nearly always falling short, and sometimes had the wrong sign.", "The highest power factor is sought among the dopings of 10¹⁷ to 10²¹ per cm³ that give the coefficient the carriers' own sign, and leave the Fermi level within 0.5 eV of the gap.", "Doping only moves the Fermi level in the static crystal's bands, which is crude at 10²¹ per cm³. Phonon drag and polarons are left out, and whether the crystal can be so doped or so heated isn't calculated.", "The remaining notes are on the crystal's structure and ground state.", "The gap in r²SCAN is typically 20 to 30% too narrow, by our tests."], "caution": "The crystal's structure or ground state is in some doubt; see the notes after the results.", "structure": {"cell": {"a": 6.065, "b": 5.865, "c": 13.061, "beta": 90.02}, "sites": [["Rh", "2a", 0.012, 0, 0.3795], ["Rh", "2a", 0.4849, 0.0705, 0.8796], ["Si", "2a", 0.0626, 0.531, 0.9299], ["Si", "2a", 0.0849, 0.3751, 0.4515], ["Si", "2a", 0.1604, 0.5019, 0.1821], ["Si", "2a", 0.3739, 0.9655, 0.715], ["Si", "2a", 0.3719, 0.9456, 0.4279], ["Si", "2a", 0.4683, 0.9487, 0.1727], ["P", "2a", 0.0305, 0.1123, 0.6747], ["P", "2a", 0.1133, 0.1436, 0.9267], ["P", "2a", 0.1304, 0.1136, 0.2111], ["P", "2a", 0.3589, 0.5785, 0.6814], ["P", "2a", 0.4034, 0.6869, 0.9476], ["P", "2a", 0.4386, 0.5535, 0.4301]], "relaxed_in": "r²SCAN", "starting_structure": "a guess, made by putting other elements into another crystal's structure, and relaxing or resizing it with learned potentials"}, "values": {"net_doping_per_cm3": [1e+18, 1e+19, 1e+20, 1e+21], "seebeck_coefficient_microvolt_per_K": {"300 K": [-562, -366, -184, -60], "600 K": [-664, -467, -273, -105], "900 K": [-718, -520, -323, -140]}, "seebeck_coefficient_with_scattering_by_density_of_states_microvolt_per_K": {"300 K": [-480, -288, -124, -7], "600 K": [-588, -390, -200, -42], "900 K": [-646, -448, -253, -77]}, "seebeck_coefficient_by_axis_microvolt_per_K": {"best conducting": {"300 K": [-567, -370, -185, -45], "600 K": [-655, -457, -262, -88], "900 K": [-703, -504, -308, -123]}, "second": {"300 K": [-555, -360, -188, -83], "600 K": [-683, -486, -294, -128], "900 K": [-739, -541, -345, -157]}, "third": {"300 K": [-545, -349, -176, -82], "600 K": [-681, -484, -294, -132], "900 K": [-746, -548, -353, -173]}}, "conductivity_over_relaxation_time_1e18_per_ohm_m_s": {"300 K": [0.046, 0.46, 4.5, 37], "600 K": [0.04, 0.4, 3.9, 31], "900 K": [0.032, 0.32, 3.2, 26]}, "conductivity_over_relaxation_time_by_axis_1e18_per_ohm_m_s": {"best conducting": {"300 K": [0.091, 0.91, 9.1, 67], "600 K": [0.077, 0.77, 7.5, 54], "900 K": [0.059, 0.59, 5.7, 44]}, "second": {"300 K": [0.031, 0.31, 2.9, 29], "600 K": [0.028, 0.28, 2.8, 27], "900 K": [0.025, 0.25, 2.5, 23]}, "third": {"300 K": [0.016, 0.16, 1.4, 14], "600 K": [0.014, 0.14, 1.4, 13], "900 K": [0.013, 0.13, 1.2, 12]}}, "undoped_seebeck_coefficient_microvolt_per_K": {"900 K": -62}, "undoped_seebeck_coefficient_with_scattering_by_density_of_states_microvolt_per_K": {"900 K": 3}, "undoped_seebeck_coefficient_by_axis_microvolt_per_K": {"best conducting": {"900 K": -28}, "second": {"900 K": -19}, "third": {"900 K": -369}}, "undoped_conductivity_over_relaxation_time_1e18_per_ohm_m_s": {"900 K": 0.00026}, "undoped_conductivity_over_relaxation_time_by_axis_1e18_per_ohm_m_s": {"best conducting": {"900 K": 0.00049}, "second": {"900 K": 0.00021}, "third": {"900 K": 8.3e-05}}, "undoped_carriers_of_each_sign_per_cm3": {"900 K": 4200000000000000.0}, "fermi_level_above_the_conduction_band_bottom_eV": {"300 K": [-0.1, -0.03, 0.04, 0.18], "600 K": [-0.26, -0.14, -0.02, 0.16], "900 K": [-0.46, -0.28, -0.09, 0.12]}, "conductivity_mass_in_electron_masses": {"300 K": [0.61, 0.61, 0.63, 0.77], "600 K": [0.71, 0.71, 0.73, 0.9], "900 K": [0.87, 0.88, 0.89, 1.1]}, "seebeck_mass_in_electron_masses": {"300 K": [1.7, 1.7, 1.8, 2.0], "600 K": [1.9, 1.9, 1.9, 1.9], "900 K": [1.9, 1.9, 1.9, 1.9]}, "highest_power_factor_over_relaxation_time_1e10_W_per_m_K2_s": {"300 K": 17, "600 K": 40, "900 K": 54}, "doping_at_that_power_factor_per_cm3": {"300 K": 3e+20, "600 K": 4e+20, "900 K": 6e+20}, "seebeck_coefficient_at_that_power_factor_microvolt_per_K": {"300 K": -111, "600 K": -159, "900 K": -175}, "gap_of_these_bands_eV": 1.76}, "ground_state": {"method": "r²SCAN", "program": "dft", "energy_above_hull_meV_per_atom": 26, "magnetic_order": "none"}, "notes_on_the_results": {"notes": ["The bands are r²SCAN's, corrected by a fit to HSE06's own levels at 35 k-points. Near the edges the fit misses a point that is left out of it by about 4 meV, on average.", "The bands have a gap of 1.76 eV, against a gap of 1.41 eV in r²SCAN with spin–orbit coupling.", "The sums count the calculated bands' states within 1.2 eV of the band edges, with BoltzTraP2's limit on the Fermi function's argument (fd._FD_XMAX) set to 60. For the second set, our script finds the mean squared velocity at each energy in bins of 0.005 meV, on up to eight randomly shifted k-meshes.", "BoltzTraP2 interpolated the bands from 2,500 k-points that symmetry leaves distinct, and misses further points near the edges by about 2 meV. The crystal's lattice planes lie up to 13.1 Å apart, so each k-point near a band edge was put on a line of 16 across the zone, at right angles to those planes. As a check, the sums were repeated with lines of half as many, and with a Fourier series that is smoother from one line to the next, each time with other random shifts. That changes the given tables of Seebeck coefficients and conductivities by 5% or less, with a coefficient's size taken as at least 86 μV/K and at most 500.", "The undoped values hang on the gap, and the coefficient above all on the assumption that electrons and holes have the same relaxation time. At 900 K the two sets disagree even in its sign, so the bands alone don't settle it. At 900 K they hold only for a perfect crystal, since a real one's defects can outnumber so few carriers. At 300 and 600 K so few carriers cross the gap that they aren't given.", "The remaining notes are on the crystal's structure and ground state.", "The crystal lies 26 meV per atom above another structure of this formula, one from our own calculations in space group Cm."]}, "run_times": {"this_property": ["r²SCAN+SOC single point with band energies, 14 runs (28 atoms, 24 k-points): from 32 s (bands at 5 k-points) to 3.2 min (bands at 77 k-points) on 16 vCPUs, summing to 25 min.", "Gaussian-process model of a hybrid's correction to the bands, 3 runs: 9 to 12 s each on 4 vCPUs (AMD EPYC), summing to 30 s.", "HSE06+SOC single point with band energies, 3 runs (28 atoms, 8 k-points, light settings): from 1.8 min (bands at 9 k-points) to 7.0 min (bands at 12 k-points) on 32 vCPUs, summing to 12 min.", "r²SCAN+SOC single point with band energies, 23 runs (28 atoms, 24 k-points): from 96 s to 14 min (both of those: bands at 79 k-points) on 16 vCPUs (Intel Xeon), summing to 1.8 h.", "BoltzTraP2, band interpolation and Boltzmann transport, 3 runs (28 atoms, 38 bands): from 90 s (1,452 irreducible k-points) to 2.0 min (2,500 irreducible k-points) on 4 vCPUs, summing to 5.5 min.", "Together these used 42 vCPU-hours."]}}